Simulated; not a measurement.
{"formula": "Sr2MnO3F", "space_group": "P4/nmm", "property": "lattice thermal conductivity", "of": {"temperature_K": 600}, "method": {"name": "the phonons' Boltzmann equation with three-phonon, four-phonon and isotope scattering but none by spins, and wave-like tunnelling between branches, on forces from r²SCAN+U", "program": "The DFT code, phono3py 4.13 and FourPhonon 1.3, with our own scripts for the force constants", "known_error": "In our tests near 300 K, some in PBEsol, crystals that were too anharmonic for this method or had imaginary modes came out at 0.3 to 4 times the measured value."}, "notes": ["The crystal is taken as perfectly ordered, and any mixing of its elements on one kind of site, as in a solid solution, would usually lower the conductivity, and greatly if their masses differ widely.", "An element's sites are numbered in the order in which the structure lists them.", "Wavevectors q are in the reciprocal axes of the conventional cell.", "The remaining notes are on the crystal's structure and ground state.", "In our tests on oxides, the gap in r²SCAN with a U missed measured ones by 0.5 eV on average, and was about as often too wide as too narrow.", "r²SCAN+U can choose the wrong magnetic order, or give one to a crystal that really has none."], "caution": "Some of these results are doubtful; see the notes after them.", "structure": {"origin_choice": 2, "cell": {"a": 3.779, "c": 13.513}, "sites": [["Sr", "2c", 0.25, 0.25, 0.0989], ["Sr", "2c", 0.25, 0.25, 0.3783], ["Mn", "2c", 0.25, 0.25, 0.7662], ["O", "2c", 0.25, 0.25, 0.9172], ["O", "4f", 0.75, 0.25, 0.2558], ["F", "2c", 0.25, 0.25, 0.5632]], "relaxed_in": "r²SCAN+U (U = 1.7 eV on Mn)", "starting_structure": "a calculated one from the Open Quantum Materials Database"}, "values": {"conductivity_W_per_m_K": null}, "ground_state": {"method": "r²SCAN+U", "program": "dft", "energy_above_hull_meV_per_atom": 27, "magnetic_order": "antiferromagnetic", "kind_of_order_is_decided_in_this_method": false}, "notes_on_the_results": {"notes": ["The conductivity isn't settled, since at 600 K the calculated widths of its phonons are on average 13.9% of their frequencies, and we trust this perturbation theory only up to 8%. Without four-phonon scattering, whose calculated rates are unsure once they are so high, the mean width would be 6.3%. The fitted force constants give no imaginary phonon.", "The solution itself came to 1.70 W/(m K), as a mean over directions. That and the figures below may be far off, and count as no values. In our tests, crystals that were too anharmonic mostly came out at 0.4 to 0.9 times their measured conductivities, but CuI at 4 times. The force constants were fitted to the forces in 38 randomly displaced supercells, with Born charges found by perturbation theory with PBEsol+U, on the crystal as relaxed in that, with a U of 3.9 eV on Mn.", "By direction, the solution came to 2.02 W/(m K) in the plane of a and b, and 1.04 along c.", "The forces are those of the antiferromagnetic state that was calculated, at 0 K. Its spins or orbitals then have less symmetry than the crystal, so the fit averages the force constants over their domains, and misses the harmonic forces by 1.9%. Heat that the spins carry is left out, and so is their scattering of phonons. That scattering would lower the lattice's part, above all where the spins are disordered. In our test at 300 K, MnF₂, MnO and MnTe, and NiO and Fe₂O₃ with a U, came out at 0.7 to 1.4 times their measured conductivities, but Cr₂O₃ at 3.4 times.", "The heat capacity is 2.87 MJ/(m³ K). In displacements as large as classical thermal motion's, the cubic forces are 23% of the harmonic ones. The strongest bonds set that figure, which says little of a loosely held atom. Over all the modes, most of which carry little heat, the phonons' widths are on average 13.9% of their frequencies, and would be 6.3% without four-phonon scattering. Four-phonon collisions make 24% of the scattering of those that carry the heat.", "Half of the heat is carried by phonons below 83 cm⁻¹, and nine tenths below 483, in a spectrum that reaches 768. Half is carried by free paths of over 2.0 nm, in modes that hold 1.9% of the heat capacity. Half is carried by phonons that are faster than 3.2 km/s, and half by those that live longer than 0.71 ps. These medians follow whichever modes still carry the heat, so more scattering can raise them.", "By frequency, in steps of 100 cm⁻¹ from zero, the shares of the heat are 54, 9, 12, 14, 3 and 5%, with 4% above 600. By branch, counted from the lowest at each wavevector, the first 6 carry 17, 15, 15, 4, 3 and 0%, and the other 36 together 45%.", "These are the 8 modes with the largest shares of the heat on this mesh of 507 wavevectors, each with its number of equivalent wavevectors, its frequency, speed and lifetime, and their joint share: branch 3 at q = (1/13, 0, 0), ×4, 43 cm⁻¹, 6.1 km/s, 6.7 ps, 6.1%; branch 3 at q = (0, 0, 1/3), ×2, 48 cm⁻¹, 5.7 km/s, 8.3 ps, 4.5%; branch 2 at q = (1/13, 0, 1/3), ×8, 38 cm⁻¹, 3.4 km/s, 6.6 ps, 4.0%; branch 1 at q = (1/13, 0, 0), ×4, 21 cm⁻¹, 3.2 km/s, 13 ps, 3.4%; branch 2 at q = (1/13, 1/13, 0), ×4, 34 cm⁻¹, 3.4 km/s, 11 ps, 2.9%; branch 2 at q = (1/13, 0, 0), ×4, 27 cm⁻¹, 3.8 km/s, 6.8 ps, 2.5%; branch 1 at q = (1/13, 0, 1/3), ×8, 35 cm⁻¹, 3.3 km/s, 4.2 ps, 2.3%; branch 1 at q = (1/13, 1/13, 0), ×4, 29 cm⁻¹, 3.2 km/s, 7.0 ps, 1.6%. The modes nearest Γ also stand for the longer waves that the mesh misses, so their shares, and those of the lowest frequencies, depend on the mesh. The four-phonon rates are sampled at random, so the lifetime and share of a mode that is scattered mostly that way can be far off.", "It would be 34% higher without four-phonon scattering, the same with one isotope of each element, and the same by relaxation times, which treat every collision as resisting the flow. Tunnelling between modes gives 33% of it, or 0.56 W/(m K), which is left out of the shares of the heat above. Our own correction for the longest sound waves, which phono3py's mesh samples poorly, gives 8% of the conductivity. In grains of 100 nm, whose walls scatter every phonon, it is 1.58 W/(m K), or 93% as much. That includes 0.57 W/(m K) of tunnelling, which was calculated again with the walls' scattering added to the modes' widths. Of the heat in those grains, tunnelling aside, half is carried below 112 cm⁻¹ and nine tenths below 502, and the lowest three branches carry 42%. With tunnelling, the conductivity within such a grain is 1.90 W/(m K) along a, 1.90 along b and 0.94 along c. Tunnelling isn't calculated again for the mean values without four-phonon scattering and with one isotope of each element, but is held at 0.56 W/(m K).", "By the fitted force constants, the lowest optical mode at Γ is 59 cm⁻¹, moving the atoms mostly perpendicular to c, with 64% of its kinetic energy on Sr (50% on Sr2 and 14% on Sr1), 21% on Mn and 15% on O (13% on O2); and the lowest mode of the waves that double the cell, at Z, is 29 cm⁻¹, moving the atoms mostly perpendicular to c, with 64% of its kinetic energy on Sr (38% on Sr1 and 26% on Sr2), 19% on Mn and 17% on O (11% on O2). Under 40 cm⁻¹ the fit can be off by tens of cm⁻¹, and can hide a weak instability. A mode can be low because its atoms are heavy, so these shares needn't show which atom is held most loosely.", "At 600 K its phonons are strongly damped. Heat then also shifts their frequencies, which is left out, and can change the value by a third or more.", "A separate calculation of its harmonic spectrum, by frozen waves, found no imaginary mode at its own wavevectors."]}, "run_times": {"this_property": ["Drawing of randomly displaced supercells: 2 s on 4 vCPUs (AMD EPYC).", "r²SCAN+U single point, 42 runs (spin-polarised): from 43 s (112 atoms, 3 k-points) to 14 min (140 atoms, 20 k-points) on 16 vCPUs, summing to 93 min.", "PBEsol+U single point, 2 runs (28 atoms, 32 k-points, spin-polarised): 23 to 25 s each on 4 vCPUs (AMD EPYC).", "PBEsol+U single point (28 atoms, 100 k-points, spin-polarised): 13 s on 16 vCPUs (AMD EPYC).", "PBEsol+U search for the lowest filling of the orbitals (28 atoms, 8 k-points, spin-polarised, light settings): 15 s on 4 vCPUs (AMD EPYC).", "PBEsol+U relaxation (28 atoms, 32 k-points, spin-polarised, 6 steps): 19 s on 16 vCPUs (AMD EPYC).", "PBEsol+U single point with band energies, 2 runs (28 atoms, 100 k-points, spin-polarised): 16 s (bands at 15 k-points) and 41 s (bands at 39 k-points) on 16 vCPUs.", "PBEsol+U DFPT permittivity and Born charges with their ground state (28 atoms, 64 k-points, further k-points of its own for the field's response, spin-polarised): 80 s on 16 vCPUs (AMD EPYC).", "phono3py and FourPhonon, phonon Boltzmann transport with three-phonon scattering and randomly sampled four-phonon processes, after a fit of force constants to given forces (14 atoms, 507 three-phonon q-points): 2.3 min on 16 vCPUs (Intel Xeon).", "Together these used 26 vCPU-hours."]}}